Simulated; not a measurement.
{"material": "amorphous SiO₂/largely crystalline HfO₂ with an oxide layer of Cs, at 3.6×10¹⁴ cations/cm²", "family": "thinner and thicker dipole layers between amorphous silica and largely crystalline hafnia", "design": {"dopant": "Cs", "codopant": null, "share": 50, "cations": 4}, "added_cations_1e14_per_cm2": {"Cs": 3.63}, "method": "Learned potentials made this structure. NEP89 quenched the two films, and PET-MAD relaxed them, and then, with every mass set to 25 u, melted the middle of the stack at 5000 K, held it at 3200 K for 4.5 ps, cooled it to 1400 K in 9 ps and then to 100 K, and relaxed it. r²SCAN at 500 eV (PAW, Γ point, dipole correction) then relaxed it for up to 12 steps, towards 0.12 eV/Å. Atoms tagged 0 stayed where the potentials put them, and those tagged 2 moved as one body. The undoped stacks' and crystalline oxides' values were calculated beforehand in the DFT code, with the same PAW files. A threshold shift is the vacuum step of a blank, which is the same stack with a layer of HfO₂, less this stack's. The blank's layer has as many cations as this one. What HSE06 adds to the blank is taken from a blank with eight. No cell was tested for whether bonds still join the silica to the hafnia.", "check_against_measurements": "At this dose the method failed its check. With La, Al and Y, mean shifts from the blank were 0.165 V off, where predicting no shift gives 0.166, though the three came out in the measured order. From the stack with no layer, which wasn't the check's zero, they were 0.05 V off. The measured values were interpolated or scaled from other doses, and the other elements and quantities are unchecked at this one. No measured shift was compared for Cs.", "limits": "There is no silicon channel, gate metal or fixed charge, and the layer was put at the interface by hand. The potentials have no explicit long-range electrostatics. PET-MAD's energies favour large dipoles more than r²SCAN's do, so it probably exaggerates differences between layers. The slab's free faces can set its gap. The melt's height is fixed by an assumed volume for each oxide, which the added thickness mostly repeats.", "note": "This is one small glass. Its step scatters from glass to glass by 0.6 to 1.2 V, depending on the layer, so only the mean of many is a prediction. A state's shares are as the DFT code divides it among the atoms, and another division would give other shares.", "zero_of_the_shifts": "The blank only adds HfO₂ to HfO₂, which should shift nothing, yet its vacuum step lies 0.21 ± 0.05 V from that of the stack with no layer, for an unknown cause. So the zero of these shifts is unsure by about that much, and those from the blank were mostly more negative than the measured ones.", "threshold_shift_of_all_cells_V": {"mean": -1.535, "standard_error": 0.116, "cells": 126, "mean_from_the_stack_with_no_layer": -1.317}, "r2SCAN": {"vacuum_step_hafnia_less_silica_eV": 0.679, "slab_gap_eV": 3.313, "highest_filled_state_shares": {"Si": 0.0, "O": 0.95, "Hf": 0.05, "Cs": 0.0}, "lowest_empty_state_shares": {"Si": 0.28, "O": 0.69, "Hf": 0.01, "Cs": 0.03}, "threshold_shift_V": -2.025, "largest_force_left_eV_per_angstrom": 0.086, "dopants": {"Cs": {"effective_coordination_number": 5.13, "oxygen_bond_angstrom": 3.026, "share_of_its_oxygens_on_Si": 0.4, "share_of_its_oxygens_on_Hf": 0.67}}, "Si_O_Si_bridges": 47, "oxygens_on_one_Si": 2, "O_O_bonds": 0}, "structure_from_the_learned_potentials": {"cell_angstrom": [10.5, 10.5, 29.0], "elements": "Si O Si O O Si Si O Si O O O O Si O Si O O O O Si O Si O O Si Si Si O O O O Si O O Si O O O Si O O O Si O Si O O O O O O O Si Si O O O O O O O Si Si Si O Si O O Si O O Hf Hf Hf Hf Hf O O O Hf Hf O Hf Hf O O O O O O Hf O O O O O O Hf Hf O Hf O O O O O O Hf O O O Hf O Hf O Hf Hf O O O O O Hf O Hf O O O O O Hf Hf O Hf Hf O O O O O O O O Cs Cs Cs Cs O O", "tags": "111100101001000000000101111000010101001010100010101100110001111111110011222122222111221121121212111112121112121222121121221212121221122121112122111111", "positions_angstrom": [[7.031, 4.724, 9.348], [5.023, 2.305, 12.046], [1.064, 1.962, 11.704], [0.395, 0.862, 10.712], [0.617, 8.298, 5.984], [5.634, 7.336, 8.665], [5.352, 3.9, 11.74], [6.863, 6.361, 9.114], [9.748, 10.238, 10.95], [8.092, 10.269, 8.06], [0.619, 5.64, 6.12], [5.004, 8.021, 9.996], [3.835, 1.949, 5.494], [0.667, 4.243, 6.95], [4.625, 6.351, 7.839], [8.202, 0.136, 6.466], [4.425, 3.103, 7.735], [7.179, 9.641, 5.654], [0.771, 4.534, 8.548], [8.822, 2.155, 8.695], [4.677, 1.736, 8.574], [5.673, 4.176, 10.139], [8.435, 2.931, 7.328], [2.421, 8.785, 9.886], [6.714, 4.312, 12.554], [2.943, 5.875, 11.872], [3.94, 1.226, 11.426], [1.352, 7.004, 6.58], [7.817, 1.752, 6.343], [5.42, 7.312, 5.492], [9.778, 3.491, 6.628], [10.303, 8.858, 10.226], [3.579, 0.453, 6.137], [8.354, 2.315, 12.474], [2.006, 3.444, 6.517], [3.731, 8.62, 10.813], [9.753, 10.49, 5.986], [1.272, 7.04, 8.214], [3.43, 7.46, 11.948], [5.799, 8.831, 6.059], [4.203, 10.082, 11.458], [2.869, 7.014, 6.032], [2.542, 1.49, 12.16], [7.788, 0.97, 9.109], [6.238, 1.427, 8.898], [0.658, 9.84, 6.482], [8.186, 4.282, 10.44], [2.009, 0.063, 5.927], [0.06, 5.835, 10.708], [0.725, 9.852, 8.091], [8.256, 0.247, 10.472], [9.428, 10.303, 12.572], [3.978, 0.544, 7.715], [3.627, 3.347, 6.34], [10.462, 5.988, 12.342], [1.051, 3.372, 10.931], [5.976, 8.555, 7.652], [4.214, 4.76, 5.741], [7.401, 4.099, 7.851], [1.592, 5.694, 12.792], [9.9, 7.284, 12.972], [3.797, 1.739, 9.914], [8.228, 3.885, 12.048], [1.104, 4.765, 10.079], [9.292, 1.282, 13.375], [4.182, 4.896, 12.3], [1.015, 8.56, 9.094], [9.441, 4.702, 12.742], [4.566, 9.791, 5.576], [4.319, 6.324, 6.236], [0.278, 1.966, 13.126], [2.577, 5.427, 10.35], [6.884, 4.421, 21.976], [9.472, 2.668, 23.074], [4.221, 9.67, 23.067], [2.631, 4.237, 18.141], [9.474, 9.667, 23.072], [8.325, 0.921, 23.5], [5.475, 6.169, 21.491], [2.754, 6.17, 21.687], [1.638, 4.421, 21.978], [4.75, 2.41, 16.392], [3.905, 2.358, 18.282], [10.282, 2.417, 19.19], [9.471, 6.166, 23.074], [5.515, 4.423, 23.451], [9.448, 8.002, 19.222], [9.47, 4.311, 19.482], [0.265, 7.923, 23.44], [1.269, 2.632, 17.833], [3.331, 1.056, 16.091], [1.638, 7.921, 21.97], [6.356, 1.038, 19.818], [8.324, 4.421, 23.502], [9.196, 6.056, 17.614], [0.264, 4.416, 23.448], [6.227, 3.358, 17.627], [1.356, 7.838, 19.873], [0.241, 6.128, 19.226], [2.439, 0.791, 17.868], [1.477, 4.459, 19.874], [6.887, 7.916, 21.972], [4.223, 4.679, 19.303], [2.751, 2.673, 21.69], [3.811, 10.384, 18.861], [1.238, 9.74, 17.614], [1.53, 5.832, 17.693], [0.226, 2.663, 21.492], [5.487, 2.842, 19.42], [8.005, 6.167, 21.68], [6.812, 7.881, 19.865], [5.472, 2.679, 21.491], [6.888, 0.921, 21.972], [2.751, 9.671, 21.679], [0.265, 9.546, 19.332], [5.514, 0.922, 23.439], [8.095, 0.591, 16.872], [5.475, 9.583, 19.361], [8.325, 7.913, 23.5], [8.857, 2.698, 17.544], [8.0, 2.672, 21.686], [3.074, 7.924, 23.497], [9.374, 0.567, 18.763], [4.222, 2.672, 23.077], [6.785, 9.638, 17.866], [1.635, 0.92, 21.973], [8.741, 9.149, 16.51], [3.074, 0.919, 23.498], [3.621, 4.09, 16.304], [0.223, 9.672, 21.487], [5.515, 7.921, 23.443], [8.004, 7.886, 17.901], [5.45, 6.298, 19.383], [3.074, 4.424, 23.508], [4.223, 6.171, 23.076], [7.988, 4.47, 18.117], [5.474, 9.666, 21.484], [4.416, 7.826, 18.901], [8.994, 1.056, 14.91], [6.8, 4.433, 19.86], [0.23, 6.166, 21.493], [1.288, 0.909, 19.811], [0.265, 0.916, 23.446], [7.997, 9.668, 21.69], [0.561, 9.076, 14.857], [0.364, 4.053, 15.389], [7.194, 7.943, 12.665], [3.626, 7.471, 16.262], [6.657, 6.24, 17.746], [6.404, 1.258, 16.097]]}, "structure_after_r2SCAN": {"cell_angstrom": [10.5, 10.5, 29.0], "elements": "Si O Si O O Si Si O Si O O O O Si O Si O O O O Si O Si O O Si Si Si O O O O Si O O Si O O O Si O O O Si O Si O O O O O O O Si Si O O O O O O O Si Si Si O Si O O Si O O Hf Hf Hf Hf Hf O O O Hf Hf O Hf Hf O O O O O O Hf O O O O O O Hf Hf O Hf O O O O O O Hf O O O Hf O Hf O Hf Hf O O O O O Hf O Hf O O O O O Hf Hf O Hf Hf O O O O O O O O Cs Cs Cs Cs O O", "tags": "111100101001000000000101111000010101001010100010101100110001111111110011222122222111221121121212111112121112121222121121221212121221122121112122111111", "positions_angstrom": [[7.043, 4.734, 9.358], [5.053, 2.313, 12.033], [1.124, 1.996, 11.6], [0.418, 0.903, 10.622], [0.617, 8.298, 5.984], [5.634, 7.336, 8.665], [5.364, 3.917, 11.734], [6.863, 6.361, 9.114], [9.782, 10.269, 10.915], [8.092, 10.269, 8.06], [0.619, 5.64, 6.12], [4.998, 8.027, 9.971], [3.835, 1.949, 5.494], [0.667, 4.243, 6.95], [4.625, 6.351, 7.839], [8.202, 0.136, 6.466], [4.425, 3.103, 7.735], [7.179, 9.641, 5.654], [0.771, 4.534, 8.548], [8.822, 2.155, 8.695], [4.677, 1.736, 8.574], [5.683, 4.174, 10.128], [8.435, 2.931, 7.328], [2.445, 8.806, 9.878], [6.716, 4.321, 12.551], [2.956, 5.913, 11.847], [3.981, 1.227, 11.418], [1.352, 7.004, 6.58], [7.817, 1.752, 6.343], [5.42, 7.312, 5.492], [9.778, 3.491, 6.628], [10.334, 8.874, 10.22], [3.579, 0.453, 6.137], [8.387, 2.365, 12.499], [2.006, 3.444, 6.517], [3.759, 8.635, 10.812], [9.753, 10.49, 5.986], [1.272, 7.04, 8.214], [3.439, 7.494, 11.949], [5.799, 8.831, 6.059], [4.246, 10.091, 11.438], [2.869, 7.014, 6.032], [2.562, 1.463, 12.111], [7.788, 0.97, 9.109], [6.238, 1.427, 8.898], [0.658, 9.84, 6.482], [8.198, 4.291, 10.44], [2.009, 0.063, 5.927], [0.058, 5.865, 10.684], [0.725, 9.852, 8.091], [8.278, 0.263, 10.46], [9.522, 10.376, 12.529], [3.978, 0.544, 7.715], [3.627, 3.347, 6.34], [10.454, 6.058, 12.32], [1.179, 3.41, 10.855], [5.976, 8.555, 7.652], [4.214, 4.76, 5.741], [7.401, 4.099, 7.851], [1.594, 5.73, 12.736], [9.957, 7.383, 12.941], [3.81, 1.748, 9.909], [8.24, 3.935, 12.062], [1.133, 4.828, 10.062], [9.412, 1.353, 13.324], [4.163, 4.89, 12.256], [1.036, 8.568, 9.103], [9.445, 4.777, 12.737], [4.566, 9.791, 5.576], [4.319, 6.324, 6.236], [0.344, 2.082, 13.004], [2.59, 5.532, 10.303], [7.459, 4.33, 21.709], [10.046, 2.576, 22.808], [4.796, 9.579, 22.8], [3.17, 4.147, 17.885], [10.048, 9.576, 22.805], [8.899, 0.83, 23.233], [6.05, 6.077, 21.224], [3.328, 6.079, 21.42], [2.212, 4.33, 21.712], [5.244, 2.314, 16.139], [4.416, 2.257, 18.039], [10.835, 2.342, 18.983], [10.045, 6.075, 22.807], [6.09, 4.332, 23.184], [10.012, 7.907, 19.004], [10.018, 4.237, 19.229], [0.839, 7.832, 23.174], [1.771, 2.566, 17.57], [3.775, 1.017, 15.78], [2.212, 7.83, 21.704], [6.892, 0.938, 19.502], [8.898, 4.33, 23.236], [9.739, 5.976, 17.375], [0.839, 4.325, 23.181], [6.76, 3.262, 17.351], [1.924, 7.755, 19.587], [0.79, 6.048, 18.986], [2.938, 0.73, 17.584], [2.025, 4.353, 19.608], [7.461, 7.824, 21.705], [4.773, 4.582, 19.032], [3.325, 2.582, 21.424], [4.374, 10.223, 18.39], [1.73, 9.683, 17.316], [2.061, 5.741, 17.442], [0.801, 2.572, 21.226], [6.023, 2.751, 19.148], [8.58, 6.075, 21.414], [7.381, 7.78, 19.587], [6.046, 2.588, 21.224], [7.462, 0.829, 21.706], [3.325, 9.58, 21.412], [0.819, 9.458, 19.089], [6.088, 0.831, 23.172], [8.533, 0.517, 16.798], [5.978, 9.476, 19.118], [8.899, 7.822, 23.233], [9.359, 2.574, 17.369], [8.574, 2.581, 21.419], [3.649, 7.833, 23.231], [9.903, 0.476, 18.622], [4.796, 2.581, 22.81], [7.269, 9.478, 17.613], [2.21, 0.829, 21.706], [9.274, 9.113, 16.33], [3.649, 0.828, 23.231], [4.142, 4.005, 16.054], [0.798, 9.58, 21.22], [6.09, 7.83, 23.177], [8.551, 7.777, 17.713], [6.003, 6.182, 19.136], [3.648, 4.333, 23.241], [4.797, 6.08, 22.81], [8.525, 4.379, 17.875], [6.048, 9.575, 21.217], [4.922, 7.704, 18.786], [9.299, 1.056, 14.858], [7.351, 4.336, 19.592], [0.804, 6.075, 21.227], [1.875, 0.818, 19.533], [0.839, 0.824, 23.18], [8.572, 9.577, 21.423], [1.06, 9.293, 14.521], [0.83, 4.041, 15.224], [7.52, 8.54, 13.953], [3.839, 7.725, 16.293], [7.198, 6.155, 17.475], [6.827, 1.064, 15.9]]}, "run_times": ["melt and quench of 2 cells with the learned potential PET-MAD, 64 runs (150 atoms): 2,106 to 4,467 s each on 4 vCPUs (AMD EPYC, Intel Xeon).", "r²SCAN relaxation, 127 runs (150 atoms): 109 to 1,030 s each on 16 vCPUs (AMD EPYC, Intel Xeon).", "HSE06 single point, 4 runs (150 atoms): 405 to 669 s each on 16 vCPUs (AMD EPYC, Intel Xeon)."]}